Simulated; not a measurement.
{"formula": "Sc2Ni3Al9", "space_group": "C2/c", "property": "magnetic ground state among collinear orders", "method": {"name": "r²SCAN", "program": "dft", "known_error": "On metals with no moment on V to Ni or in an f shell in our tests, it told rightly whether a magnet has a net moment or is an antiferromagnet in 4 of 7, gave moments to 7 of 18 that have no magnetic order, and made weak magnets' moments several times too large. Its competing phases and elements may have used any of our builds. Put on one zero, their energies agreed within 0.13 meV per atom in nine of ten, but about one magnetic run in fifty ended in another state."}, "notes": ["The moments are spins alone, and a site's is that within a sphere whose radius is about 0.4 of its atom's shortest bond.", "A label such as Ni1 counts that element's sites, in the structure's order.", "The polarisation is averaged over about 0.1 eV."], "caution": "Some of these results are doubtful; see the notes after them.", "structure": {"cell": {"a": 12.693, "b": 7.282, "c": 9.925, "beta": 115.07}, "sites": [["Sc", "8f", 0.1699, 0.0837, 0.2499], ["Ni", "4c", 0.25, 0.25, 0], ["Ni", "8f", 0.0858, 0.2433, 0.5006], ["Al", "4e", 0, 0.3604, 0.25], ["Al", "8f", 0.0587, 0.0768, 0.9253], ["Al", "8f", 0.1028, 0.4131, 0.0527], ["Al", "8f", 0.1088, 0.3101, 0.7482], ["Al", "8f", 0.2281, 0.4143, 0.4281]], "relaxed_in": "r²SCAN", "starting_structure": "a calculated one from the Alexandria database"}, "values": {"magnetic_order": "ferromagnetic", "kind_of_order_is_decided_in_this_method": false, "net_moment_μB_per_formula_unit": 0.67, "magnetisation_T": 0.037, "site_moments_μB": {"Sc": 0.13, "Ni1": 0.07, "Ni2": 0.06}, "spin_polarisation_at_fermi_level_percent": 26, "list_of_orders": [{"order": "parallel spins", "energy_meV_per_magnetic_atom": 0}, {"order": "no moments", "energy_meV_per_magnetic_atom": 2.9}]}, "ground_state": {"method": "r²SCAN", "program": "dft", "energy_above_hull_meV_per_atom": 0}, "notes_on_the_results": {"notes": ["By their coarse meshes of k-points, the list's energies can be several meV off.", "The magnetic order is undecided, since the lowest states are too close to rank with confidence. One of them has no moments, and the values are for another. DFT often gives a metal weak moments that the real one lacks, so this one's may not be real.", "This is the lowest state found from seven collinear starts. The list's distances and energies, per magnetic atom, are from rougher runs with fewer k-points, on the structure relaxed from parallel spins. With the full k-points, and relaxed only where that promised a gain, the best other state lies 1.9 meV per magnetic atom higher. The atoms that count as magnetic here are all of the Sc and 1/3 of the Ni."]}}